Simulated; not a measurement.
{"formula": "YRhSb", "space_group": "P-62m", "property": "plasma frequency and Fermi velocity", "method": {"name": "r²SCAN", "program": "The DFT code and BoltzTraP2 26.3.1", "known_error": "In our tests on 28 metals, its plasma frequencies missed the measured ones by 13% in the median and were mostly too high, most of all in the magnets Fe and FeSn, at 1.7 and 2.6 times the measured."}, "notes": ["BoltzTraP2 interpolated the bands from 108 irreducible k-points. The sums over the Fermi surface are at 300 K, without spin–orbit coupling. The plasma frequency is Drude's, unscreened. All electrons are taken to have one mean free path λ, which isn't calculated. Correlations that make electrons heavier are left out."], "caution": "The crystal's structure or ground state is in some doubt; see the notes after the results.", "values": {"plasma_frequency_eV": 2.35, "rms_fermi_velocity_1e5_m_per_s": 2.78, "resistivity_times_mean_free_path_1e-16_ohm_m2": 28.9, "lowest_plasma_frequency_eV": 1.98, "highest_plasma_frequency_eV": 2.95, "resistivity_times_mean_free_path_along_best_axis_1e-16_ohm_m2": 20.3, "resistivity_times_mean_free_path_along_worst_axis_1e-16_ohm_m2": 36.6}, "structure": {"cell": {"a": 7.438, "c": 3.95}, "sites": [["Y", "3f", 0.3982, 0, 0], ["Rh", "1a", 0, 0, 0], ["Rh", "2d", "1/3", "2/3", 0.5], ["Sb", "3g", 0.7337, 0, 0.5]], "relaxed_in": "r²SCAN", "starting_structure": "a calculated one from the Open Quantum Materials Database"}, "ground_state": {"method": "r²SCAN", "program": "dft", "energy_above_hull_meV_per_atom": 50, "magnetic_order": "none"}, "notes_on_the_results": {"notes": ["The plasma frequency is 1.98 eV in the ab plane and 2.95 along c, with a root mean square of 2.35. On their own k-mesh, these sums have 0.57 states per eV and atom at the Fermi level.", "The resistivity times λ is 36.6 × 10⁻¹⁶ Ω m² in the ab plane and 20.3 along c, with a harmonic mean of 28.9.", "The remaining notes are on the crystal's structure and ground state.", "The crystal lies 50 meV per atom above another structure of this formula, one built by analogy with a form of TbRhSb, in space group Pnma."]}, "run_times": {"this_property": ["r²SCAN single point with band energies, 2 runs (9 atoms, 270 k-points): 23 s (bands at 56 k-points) and 30 s (bands at 108 k-points) on 4 vCPUs (AMD EPYC).", "r²SCAN single point with band energies (9 atoms, 270 k-points, bands at 320 k-points): 27 s on 16 vCPUs (AMD EPYC).", "BoltzTraP2, band interpolation and Boltzmann transport, 2 runs (9 atoms, 5 bands): 3 s (56 irreducible k-points) and 4 s (108 irreducible k-points) on 4 vCPUs (AMD EPYC).", "Together these used 11 vCPU-minutes."]}}